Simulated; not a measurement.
{"formula": "Ni2Pd3", "space_group": "C2/c", "property": "relaxed structure and formation energy", "method": {"name": "r²SCAN", "program": "dft", "known_error": "On magnetic metals in our tests, it missed measured formation enthalpies by 0.08 eV per atom and volumes by 2% on average. Its competing phases and elements may have used one too. Put on one zero, their energies agreed within 0.13 meV per atom in nine of ten, but about one magnetic run in fifty ended in another state."}, "notes": ["A learned potential took the relaxation's first steps, and DFT finished it. No distortion of lower symmetry was looked for, except any that an order of spins or orbitals brings, so the crystal may be unstable against one.", "The hull is built from a list of measured and predicted phases of these elements, in the same method. Most of those were relaxed by a learned potential and then loosely by DFT, which in a few left the potential's cell as it was.", "In our tests the cohesive energies of 22 transition metals missed by 0.4 eV per atom on average, and a compound carries its elements' errors in proportion.", "The states at the Fermi level are averaged over about 0.1 eV.", "A label such as Ni1 counts that element's sites, in the structure's order.", "The formation energy is relative to ferromagnetic fcc Ni and fcc Pd (ferromagnetic in r²SCAN, unlike the real metal; the moments lower it by about 10 meV per atom).", "Our list of phases has no other structure of this formula, so none was compared.", "r²SCAN can give a metal moments that are too large, or that the real one lacks, and can choose the wrong order."], "structure": {"cell": {"a": 4.634, "b": 13.244, "c": 4.672, "beta": 110.18}, "sites": [["Ni", "4e", 0, 0.0521, 0.25], ["Ni", "4e", 0, 0.6493, 0.25], ["Pd", "4e", 0, 0.2456, 0.25], ["Pd", "4e", 0, 0.454, 0.25], ["Pd", "4e", 0, 0.8562, 0.25]], "relaxed_in": "r²SCAN", "before_relaxation": {"source": "a calculated one from the Alexandria database", "space_group": "C2/c", "cell": {"a": 4.69, "b": 13.37, "c": 4.693, "beta": 110.16}, "sites": [["Ni", "4e", 0, 0.0504, 0.25], ["Ni", "4e", 0, 0.6491, 0.25], ["Pd", "4e", 0, 0.2468, 0.25], ["Pd", "4e", 0, 0.4533, 0.25], ["Pd", "4e", 0, 0.8546, 0.25]]}}, "values": {"formation_energy_eV_per_atom": 0.029, "energy_above_hull_meV_per_atom": 47, "cohesive_energy_eV_per_atom": 4.29, "band_gap_eV": 0.0, "states_at_fermi_level_per_eV_per_atom": 0.87, "unenhanced_sommerfeld_coefficient_mJ_per_K2_per_mol_of_atoms": 2.06, "density_g_per_cm3": 10.78, "volume_Å3_per_atom": 13.46, "magnetic_order": "ferromagnetic", "kind_of_order_is_decided_in_this_method": true, "net_moment_μB_per_formula_unit": 2.74, "dimensions_of_bonding": 3, "is_polar": false, "nearest_neighbours_Å": {"Ni–Pd": 2.56}, "neighbours": {"Ni1": "8 Pd at 2.56 to 2.66 Å and 4 Ni (2 at 2.65 and 2 at 2.71 Å) [cuboctahedron]", "Ni2": "10 Pd at 2.59 to 2.74 Å and 2 Ni at 2.65 Å [cuboctahedron]", "Pd1": "5 Ni (1 at 2.56, 2 at 2.64 and 2 at 2.72 Å) and 7 Pd at 2.67 to 2.76 Å [cuboctahedron]", "Pd2": "7 Ni (1 at 2.59, 4 at 2.66 and 2 at 2.71 Å) and 5 Pd (2 at 2.63, 2 at 2.65 and 1 at 2.76 Å) [cuboctahedron]", "Pd3": "6 Ni at 2.59 to 2.74 Å and 6 Pd (2 at 2.65, 2 at 2.70 and 2 at 2.74 Å) [cuboctahedron]"}, "lowest_mixture_of_other_formulas": [{"formula": "NiPd3", "space_group": "P4/mmm", "share_of_atoms": 0.8, "formation_energy_eV_per_atom": -0.023, "structure_is_by_analogy": true}, {"formula": "Ni", "share_of_atoms": 0.2}], "energy_above_that_mixture_meV_per_atom": 47}, "notes_on_the_results": {"notes": ["The relaxed crystal is itself among the listed phases, one from Alexandria."]}, "run_times": {"relaxation_and_ground_state": ["The learned potential PET-OMat, first guess at the structure, which DFT may not use (10 atoms): 9 s on 4 vCPUs (AMD EPYC).", "r²SCAN single point, 15 runs: from 12 s (10 atoms, 75 k-points, spin-polarised) to 4.4 min (20 atoms, 324 k-points, spin-polarised) on 4 vCPUs, summing to 30 min.", "r²SCAN single point, 8 runs (spin-polarised, light settings): from 11 s (10 atoms, 384 k-points) to 1.7 min (20 atoms, 192 k-points) on 16 vCPUs (AMD EPYC), summing to 4.4 min.", "r²SCAN single point, 4 runs (20 atoms, spin-polarised, light settings): from 4 s (192 k-points) to 5 s (180 k-points) on one H100 GPU, summing to 17 s.", "r²SCAN relaxation, 3 runs (spin-polarised, 5 steps): from 36 s (20 atoms, 189 k-points) to 69 s (20 atoms, 160 k-points) on 16 vCPUs (AMD EPYC), summing to 2.4 min.", "r²SCAN single point with band energies, 2 runs (10 atoms, 756 k-points, spin-polarised): 37 s (bands at 240 k-points) and 39 s (bands at 241 k-points) on 16 vCPUs (AMD EPYC).", "Together these used 4.2 vCPU-hours and 17 s of an H100."]}}